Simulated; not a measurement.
{"formula": "ScTi5Zn6", "space_group": "C2/m", "property": "altermagnetism and spin splitting", "method": {"name": "r²SCAN", "program": "dft", "known_error": "Its classing of a given order agreed with a second analysis for all 137 antiferromagnets in our tests, so it is as sure as the calculated order and structure."}, "notes": ["These values belong to the calculated collinear order, which may well not be the real one, and another order would have others.", "The remaining notes are on the crystal's structure and ground state.", "r²SCAN can give a metal moments that are too large, or that the real one lacks, and can choose the wrong order."], "structure": {"cell": {"a": 14.316, "b": 6.024, "c": 4.633, "beta": 107.27}, "sites": [["Sc", "2a", 0, 0, 0], ["Ti", "2b", 0, 0.5, 0], ["Ti", "4i", 0.1675, 0, 0.6202], ["Ti", "4i", 0.331, 0, 0.3816], ["Zn", "4h", 0, 0.2599, 0.5], ["Zn", "8j", 0.1704, 0.2551, 0.1137]], "relaxed_in": "r²SCAN", "starting_structure": "a calculated one from the Alexandria database"}, "values": {"is_altermagnet": false, "largest_spin_moment_within_a_sphere_μB": 0.84}, "ground_state": {"method": "r²SCAN", "program": "dft", "energy_above_hull_meV_per_atom": 34, "magnetic_order": "antiferromagnetic"}, "notes_on_the_results": {"notes": ["In the calculated order, spins are parallel out to 3.01 Å, and opposed in all of the Ti1–Ti3 pairs at 3.15 Å and in none at 3.39 Å. An element's sites are numbered as they come in the structure. The real crystal's pattern can be another.", "It isn't an altermagnet, since a translation takes one spin's atoms to the other's, which makes the two spins' bands the same at every k-point. None of the orders that were searched is one.", "The remaining notes are on the crystal's structure and ground state.", "The crystal's relaxation began in space group Immm with 12 atoms in the primitive cell, and didn't keep that symmetry."]}}